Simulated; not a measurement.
{"series": "dissociative adsorption, as the site changes (reaction: Ga(CH₃)₃(g) → Ga(CH₃)₂* + CH₃*; crystal: InP; face: (110); cover of the other sites: none)", "what_changes": "the site", "about": "These values are gathered from the members' own records, and the series may have further members that aren't given here. A pair of members is compared in the methods that have both. The methods disagree on it if two put it in opposite orders, each by more than any stated margin, and it's otherwise too close to tell if one is within that margin. Signs are counted likewise. A percentage is null where the mean size is within the margin. Agreement between methods doesn't show that they're right.", "quantities": [{"quantity": "the barrier from the lowest earlier minimum on the surface to the saddle, in eV", "methods_and_checks": ["Plane-wave PAW DFT on slabs in VASP 6.6.1, with no zero-point terms. A learned potential proposed the structures, r²SCAN+rVV10 converged them, and any other method is a single point on those. This sort of step missed our check against measurements. Against 3 measured activation energies of hydrides' and HCl's sticking on Si(001) and Ge(001), with zero-point terms added and the lowest of our mechanisms for each, r²SCAN+rVV10 was off by 0.33 eV on average (98% of their mean size), and too low in each. On the same structures the error was 0.26 eV (77%) in HSE06-D3(BJ), 0.21 eV (62%) in rev-vdW-DF2, 0.19 eV (57%) in RPBE. An apparent activation energy of sticking is only a rough measure of the saddle's energy from the gas. These checks, and any counts of repeated searches, are from calculations in our DFT code, another code. On our DFT code's structures for 81 cases, VASP's barriers and energies differed from that code's by a mean 0.016 eV in r²SCAN+rVV10 (1.4% of their mean size), by 0.009 eV or less in HSE06-D3(BJ) and RPBE (under 1%), and by 0.031 eV in rev-vdW-DF2 (3%). In the 38 quickest of 64 cases that were repeated whole, r²SCAN+rVV10's values differed by a median 0.013 eV (1%). But three of those searches ended with another path or site, and had values up to fourfold, or 1.5 eV, apart. RPBE has no dispersion term, so can put a state that dispersion binds, as it does a large adsorbed molecule, far too high. The methods' agreement is therefore also counted without it."], "members": [{"member": "at two bonded surface atoms (bare In and bare P)", "note": "In its lowest product a fragment is also bonded to a further atom of the surface, and other members may have missed such a form. Its reaction energy is for the product in which Ga(CH₃)₂ goes to the In atom and CH₃ to the P atom, and its other values are for a path on which Ga(CH₃)₂ goes to the P atom and CH₃ to the In atom.", "r²SCAN+rVV10": 0.37, "HSE06-D3(BJ)": 0.38, "rev-vdW-DF2": 0.38, "RPBE": 0.27}, {"member": "at two top atoms that face each other across a trough (bare In and bare P)", "r²SCAN+rVV10": 0.08, "HSE06-D3(BJ)": 0.07, "rev-vdW-DF2": 0.07, "RPBE": 0.05}], "agreement": {"margin": 0.03, "all methods but RPBE": {"on_each_member's_sign": {"agree": 2, "disagree": 0}, "on_each_pair's_order": {"agree": 1, "disagree": 0}}, "all methods": {"on_each_member's_sign": {"agree": 2, "disagree": 0}, "on_each_pair's_order": {"agree": 1, "disagree": 0}}, "HSE06-D3(BJ) against r²SCAN+rVV10": {"on_each_member's_sign": {"agree": 2, "disagree": 0}, "on_each_pair's_order": {"agree": 1, "disagree": 0}, "mean_difference": 0.0, "mean_absolute_difference_as_percent_of_the_mean_size": 4.4, "mean_absolute_difference_in_changes_between_members_as_percent_of_their_mean_size": 6.9}, "rev-vdW-DF2 against r²SCAN+rVV10": {"on_each_member's_sign": {"agree": 2, "disagree": 0}, "on_each_pair's_order": {"agree": 1, "disagree": 0}, "mean_difference": 0.0, "mean_absolute_difference_as_percent_of_the_mean_size": 4.4, "mean_absolute_difference_in_changes_between_members_as_percent_of_their_mean_size": 6.9}, "RPBE against r²SCAN+rVV10": {"on_each_member's_sign": {"agree": 2, "disagree": 0}, "on_each_pair's_order": {"agree": 1, "disagree": 0}, "mean_difference": -0.065, "mean_absolute_difference_as_percent_of_the_mean_size": 28.9, "mean_absolute_difference_in_changes_between_members_as_percent_of_their_mean_size": 24.1}}}, {"quantity": "the largest rise on the whole way from the reactants to the products, any desorption included, in eV", "methods_and_checks": ["Plane-wave PAW DFT on slabs in VASP 6.6.1, with no zero-point terms. A learned potential proposed the structures, r²SCAN+rVV10 converged them, and any other method is a single point on those. This sort of step missed our check against measurements. Against 3 measured activation energies of hydrides' and HCl's sticking on Si(001) and Ge(001), with zero-point terms added and the lowest of our mechanisms for each, r²SCAN+rVV10 was off by 0.33 eV on average (98% of their mean size), and too low in each. On the same structures the error was 0.26 eV (77%) in HSE06-D3(BJ), 0.21 eV (62%) in rev-vdW-DF2, 0.19 eV (57%) in RPBE. An apparent activation energy of sticking is only a rough measure of the saddle's energy from the gas. These checks, and any counts of repeated searches, are from calculations in our DFT code, another code. On our DFT code's structures for 81 cases, VASP's barriers and energies differed from that code's by a mean 0.016 eV in r²SCAN+rVV10 (1.4% of their mean size), by 0.009 eV or less in HSE06-D3(BJ) and RPBE (under 1%), and by 0.031 eV in rev-vdW-DF2 (3%). In the 38 quickest of 64 cases that were repeated whole, r²SCAN+rVV10's values differed by a median 0.013 eV (1%). But three of those searches ended with another path or site, and had values up to fourfold, or 1.5 eV, apart. RPBE has no dispersion term, so can put a state that dispersion binds, as it does a large adsorbed molecule, far too high. The methods' agreement is therefore also counted without it."], "members": [{"member": "at two bonded surface atoms (bare In and bare P)", "note": "In its lowest product a fragment is also bonded to a further atom of the surface, and other members may have missed such a form. Its reaction energy is for the product in which Ga(CH₃)₂ goes to the In atom and CH₃ to the P atom, and its other values are for a path on which Ga(CH₃)₂ goes to the P atom and CH₃ to the In atom.", "r²SCAN+rVV10": 0.37, "HSE06-D3(BJ)": 0.38, "rev-vdW-DF2": 0.38, "RPBE": 0.27}, {"member": "at two top atoms that face each other across a trough (bare In and bare P)", "r²SCAN+rVV10": 0.08, "HSE06-D3(BJ)": 0.07, "rev-vdW-DF2": 0.07, "RPBE": 0.09}], "agreement": {"margin": 0.03, "all methods but RPBE": {"on_each_member's_sign": {"agree": 2, "disagree": 0}, "on_each_pair's_order": {"agree": 1, "disagree": 0}}, "all methods": {"on_each_member's_sign": {"agree": 2, "disagree": 0}, "on_each_pair's_order": {"agree": 1, "disagree": 0}}, "HSE06-D3(BJ) against r²SCAN+rVV10": {"on_each_member's_sign": {"agree": 2, "disagree": 0}, "on_each_pair's_order": {"agree": 1, "disagree": 0}, "mean_difference": 0.0, "mean_absolute_difference_as_percent_of_the_mean_size": 4.4, "mean_absolute_difference_in_changes_between_members_as_percent_of_their_mean_size": 6.9}, "rev-vdW-DF2 against r²SCAN+rVV10": {"on_each_member's_sign": {"agree": 2, "disagree": 0}, "on_each_pair's_order": {"agree": 1, "disagree": 0}, "mean_difference": 0.0, "mean_absolute_difference_as_percent_of_the_mean_size": 4.4, "mean_absolute_difference_in_changes_between_members_as_percent_of_their_mean_size": 6.9}, "RPBE against r²SCAN+rVV10": {"on_each_member's_sign": {"agree": 2, "disagree": 0}, "on_each_pair's_order": {"agree": 1, "disagree": 0}, "mean_difference": -0.045, "mean_absolute_difference_as_percent_of_the_mean_size": 24.4, "mean_absolute_difference_in_changes_between_members_as_percent_of_their_mean_size": 37.9}}}, {"quantity": "the saddle's energy from the gas, in eV", "methods_and_checks": ["Plane-wave PAW DFT on slabs in VASP 6.6.1, with no zero-point terms. A learned potential proposed the structures, r²SCAN+rVV10 converged them, and any other method is a single point on those. This sort of step missed our check against measurements. Against 3 measured activation energies of hydrides' and HCl's sticking on Si(001) and Ge(001), with zero-point terms added and the lowest of our mechanisms for each, r²SCAN+rVV10 was off by 0.33 eV on average (98% of their mean size), and too low in each. On the same structures the error was 0.26 eV (77%) in HSE06-D3(BJ), 0.21 eV (62%) in rev-vdW-DF2, 0.19 eV (57%) in RPBE. An apparent activation energy of sticking is only a rough measure of the saddle's energy from the gas. These checks, and any counts of repeated searches, are from calculations in our DFT code, another code. On our DFT code's structures for 81 cases, VASP's barriers and energies differed from that code's by a mean 0.016 eV in r²SCAN+rVV10 (1.4% of their mean size), by 0.009 eV or less in HSE06-D3(BJ) and RPBE (under 1%), and by 0.031 eV in rev-vdW-DF2 (3%). In the 38 quickest of 64 cases that were repeated whole, r²SCAN+rVV10's values differed by a median 0.013 eV (1%). But three of those searches ended with another path or site, and had values up to fourfold, or 1.5 eV, apart. RPBE has no dispersion term, so can put a state that dispersion binds, as it does a large adsorbed molecule, far too high. The methods' agreement is therefore also counted without it."], "members": [{"member": "at two bonded surface atoms (bare In and bare P)", "note": "In its lowest product a fragment is also bonded to a further atom of the surface, and other members may have missed such a form. Its reaction energy is for the product in which Ga(CH₃)₂ goes to the In atom and CH₃ to the P atom, and its other values are for a path on which Ga(CH₃)₂ goes to the P atom and CH₃ to the In atom.", "r²SCAN+rVV10": -0.88, "HSE06-D3(BJ)": -0.97, "rev-vdW-DF2": -0.65, "RPBE": 0.28}, {"member": "at two top atoms that face each other across a trough (bare In and bare P)", "r²SCAN+rVV10": -1.16, "HSE06-D3(BJ)": -1.25, "rev-vdW-DF2": -0.95, "RPBE": 0.09}], "agreement": {"margin": 0.03, "all methods but RPBE": {"on_each_member's_sign": {"agree": 2, "disagree": 0}, "on_each_pair's_order": {"agree": 1, "disagree": 0}}, "all methods": {"on_each_member's_sign": {"agree": 0, "disagree": 2}, "on_each_pair's_order": {"agree": 1, "disagree": 0}}, "HSE06-D3(BJ) against r²SCAN+rVV10": {"on_each_member's_sign": {"agree": 2, "disagree": 0}, "on_each_pair's_order": {"agree": 1, "disagree": 0}, "mean_difference": -0.09, "mean_absolute_difference_as_percent_of_the_mean_size": 8.8, "mean_absolute_difference_in_changes_between_members_as_percent_of_their_mean_size": 0.0}, "rev-vdW-DF2 against r²SCAN+rVV10": {"on_each_member's_sign": {"agree": 2, "disagree": 0}, "on_each_pair's_order": {"agree": 1, "disagree": 0}, "mean_difference": 0.22, "mean_absolute_difference_as_percent_of_the_mean_size": 21.6, "mean_absolute_difference_in_changes_between_members_as_percent_of_their_mean_size": 7.1}, "RPBE against r²SCAN+rVV10": {"on_each_member's_sign": {"agree": 0, "disagree": 2}, "on_each_pair's_order": {"agree": 1, "disagree": 0}, "mean_difference": 1.21, "mean_absolute_difference_as_percent_of_the_mean_size": 118.1, "mean_absolute_difference_in_changes_between_members_as_percent_of_their_mean_size": 32.1}}}, {"quantity": "the adsorption energy, in eV", "methods_and_checks": ["Plane-wave PAW DFT on slabs in VASP 6.6.1, with no zero-point terms. A learned potential proposed the structures, r²SCAN+rVV10 converged them, and any other method is a single point on those. This sort of step missed our check against measurements. Against 3 measured activation energies of hydrides' and HCl's sticking on Si(001) and Ge(001), with zero-point terms added and the lowest of our mechanisms for each, r²SCAN+rVV10 was off by 0.33 eV on average (98% of their mean size), and too low in each. On the same structures the error was 0.26 eV (77%) in HSE06-D3(BJ), 0.21 eV (62%) in rev-vdW-DF2, 0.19 eV (57%) in RPBE. An apparent activation energy of sticking is only a rough measure of the saddle's energy from the gas. These checks, and any counts of repeated searches, are from calculations in our DFT code, another code. On our DFT code's structures for 81 cases, VASP's barriers and energies differed from that code's by a mean 0.016 eV in r²SCAN+rVV10 (1.4% of their mean size), by 0.009 eV or less in HSE06-D3(BJ) and RPBE (under 1%), and by 0.031 eV in rev-vdW-DF2 (3%). In the 38 quickest of 64 cases that were repeated whole, r²SCAN+rVV10's values differed by a median 0.013 eV (1%). But three of those searches ended with another path or site, and had values up to fourfold, or 1.5 eV, apart. RPBE has no dispersion term, so can put a state that dispersion binds, as it does a large adsorbed molecule, far too high. The methods' agreement is therefore also counted without it."], "members": [{"member": "at two bonded surface atoms (bare In and bare P)", "note": "In its lowest product a fragment is also bonded to a further atom of the surface, and other members may have missed such a form. Its reaction energy is for the product in which Ga(CH₃)₂ goes to the In atom and CH₃ to the P atom, and its other values are for a path on which Ga(CH₃)₂ goes to the P atom and CH₃ to the In atom.", "r²SCAN+rVV10": -1.25, "HSE06-D3(BJ)": -1.35, "rev-vdW-DF2": -1.03, "RPBE": 0.0}, {"member": "at two top atoms that face each other across a trough (bare In and bare P)", "r²SCAN+rVV10": -1.23, "HSE06-D3(BJ)": -1.32, "rev-vdW-DF2": -1.02, "RPBE": 0.04}], "agreement": {"margin": 0.03, "all methods but RPBE": {"on_each_member's_sign": {"agree": 2, "disagree": 0}, "on_each_pair's_order": {"agree": 0, "disagree": 0, "too_close_to_tell": 1}}, "all methods": {"on_each_member's_sign": {"agree": 0, "disagree": 1, "too_close_to_tell": 1}, "on_each_pair's_order": {"agree": 0, "disagree": 0, "too_close_to_tell": 1}}, "HSE06-D3(BJ) against r²SCAN+rVV10": {"on_each_member's_sign": {"agree": 2, "disagree": 0}, "on_each_pair's_order": {"agree": 0, "disagree": 0, "too_close_to_tell": 1}, "mean_difference": -0.095, "mean_absolute_difference_as_percent_of_the_mean_size": 7.7, "mean_absolute_difference_in_changes_between_members_as_percent_of_their_mean_size": null}, "rev-vdW-DF2 against r²SCAN+rVV10": {"on_each_member's_sign": {"agree": 2, "disagree": 0}, "on_each_pair's_order": {"agree": 0, "disagree": 0, "too_close_to_tell": 1}, "mean_difference": 0.215, "mean_absolute_difference_as_percent_of_the_mean_size": 17.3, "mean_absolute_difference_in_changes_between_members_as_percent_of_their_mean_size": null}, "RPBE against r²SCAN+rVV10": {"on_each_member's_sign": {"agree": 0, "disagree": 1, "too_close_to_tell": 1}, "on_each_pair's_order": {"agree": 0, "disagree": 0, "too_close_to_tell": 1}, "mean_difference": 1.26, "mean_absolute_difference_as_percent_of_the_mean_size": 101.6, "mean_absolute_difference_in_changes_between_members_as_percent_of_their_mean_size": null}}}, {"quantity": "the reaction energy, in eV", "methods_and_checks": ["Plane-wave PAW DFT on slabs in VASP 6.6.1, with no zero-point terms. A learned potential proposed the structures, r²SCAN+rVV10 converged them, and any other method is a single point on those. This sort of step missed our check against measurements. Against 3 measured activation energies of hydrides' and HCl's sticking on Si(001) and Ge(001), with zero-point terms added and the lowest of our mechanisms for each, r²SCAN+rVV10 was off by 0.33 eV on average (98% of their mean size), and too low in each. On the same structures the error was 0.26 eV (77%) in HSE06-D3(BJ), 0.21 eV (62%) in rev-vdW-DF2, 0.19 eV (57%) in RPBE. An apparent activation energy of sticking is only a rough measure of the saddle's energy from the gas. These checks, and any counts of repeated searches, are from calculations in our DFT code, another code. On our DFT code's structures for 81 cases, VASP's barriers and energies differed from that code's by a mean 0.016 eV in r²SCAN+rVV10 (1.4% of their mean size), by 0.009 eV or less in HSE06-D3(BJ) and RPBE (under 1%), and by 0.031 eV in rev-vdW-DF2 (3%). In the 38 quickest of 64 cases that were repeated whole, r²SCAN+rVV10's values differed by a median 0.013 eV (1%). But three of those searches ended with another path or site, and had values up to fourfold, or 1.5 eV, apart. RPBE has no dispersion term, so can put a state that dispersion binds, as it does a large adsorbed molecule, far too high. The methods' agreement is therefore also counted without it."], "members": [{"member": "at two bonded surface atoms (bare In and bare P)", "note": "In its lowest product a fragment is also bonded to a further atom of the surface, and other members may have missed such a form. Its reaction energy is for the product in which Ga(CH₃)₂ goes to the In atom and CH₃ to the P atom, and its other values are for a path on which Ga(CH₃)₂ goes to the P atom and CH₃ to the In atom.", "r²SCAN+rVV10": -1.4, "HSE06-D3(BJ)": -1.54, "rev-vdW-DF2": -1.33, "RPBE": -0.28}, {"member": "at two top atoms that face each other across a trough (bare In and bare P)", "r²SCAN+rVV10": -1.17, "HSE06-D3(BJ)": -1.28, "rev-vdW-DF2": -0.96, "RPBE": 0.05}], "agreement": {"margin": 0.03, "all methods but RPBE": {"on_each_member's_sign": {"agree": 2, "disagree": 0}, "on_each_pair's_order": {"agree": 1, "disagree": 0}}, "all methods": {"on_each_member's_sign": {"agree": 1, "disagree": 1}, "on_each_pair's_order": {"agree": 1, "disagree": 0}}, "HSE06-D3(BJ) against r²SCAN+rVV10": {"on_each_member's_sign": {"agree": 2, "disagree": 0}, "on_each_pair's_order": {"agree": 1, "disagree": 0}, "mean_difference": -0.125, "mean_absolute_difference_as_percent_of_the_mean_size": 9.7, "mean_absolute_difference_in_changes_between_members_as_percent_of_their_mean_size": 13.0}, "rev-vdW-DF2 against r²SCAN+rVV10": {"on_each_member's_sign": {"agree": 2, "disagree": 0}, "on_each_pair's_order": {"agree": 1, "disagree": 0}, "mean_difference": 0.14, "mean_absolute_difference_as_percent_of_the_mean_size": 10.9, "mean_absolute_difference_in_changes_between_members_as_percent_of_their_mean_size": 60.9}, "RPBE against r²SCAN+rVV10": {"on_each_member's_sign": {"agree": 1, "disagree": 1}, "on_each_pair's_order": {"agree": 1, "disagree": 0}, "mean_difference": 1.17, "mean_absolute_difference_as_percent_of_the_mean_size": 91.1, "mean_absolute_difference_in_changes_between_members_as_percent_of_their_mean_size": 43.5}}}]}